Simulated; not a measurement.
{"film": "amorphous In–Ga–Zn oxide (In:Ga:Zn = 1:3:2)", "defect": "one added H", "method": "Plane-wave PAW DFT in VASP 6.6.1, with the potentials In_d, Ga_d_GW, Zn, O and H, at 450 eV, in a periodic amorphous cell of about 72 metal atoms, made self-consistent at the one k-point (¼, ¼, ¼). Each run begins with a rough one in PBEsol, which in a charged cell gives a BRMIX warning, as it starts from neutral atoms. Every run is a single point at a structure that r²SCAN relaxed in our DFT code, in a cell that a learned potential had quenched. A defect's structure is a minimum from a search about one site. It needn't be the lowest there, nor its charge the stable one. The cell has one defect for about 100 O, and a uniform background cancels any charge. Its O are matched to the perfect film's by the least movement, which also names any vacant site, and a distance from the defect is from the nearest of that site and its H. r²SCAN and LAK are meta-GGAs, and HSE06 is a screened hybrid. A quadrupole coupling, as NMR sees it, is C_Q = eQV_zz/h, where V_zz is the largest principal value in size of the electric field gradient at the nucleus, with the atoms at rest and no spin. η is that tensor's asymmetry, from 0 to 1, and near 1 the sign of C_Q means little. Q is 2.85783 for ²H, −25.58 for ¹⁷O, 772 for ¹¹⁵In, 107 for ⁷¹Ga and 122 for ⁶⁷Zn, in mb (Pyykkö, Mol. Phys. 116, 1328, 2018), the last good to 8%. The cores are frozen, so their polarisation is left out. The atoms described are any H, any hydroxyl's O, the nearest metal to any H on metal and, where electrons are trapped, the nearby metal or pair of metals whose spheres gain most s electrons in r²SCAN. Beside an H, those must also match the metals that hold the electrons in our DFT code. If that leaves no O or no metal, the most changed one is added, which is that within 4 Å whose 1s level the defect moves most, up or down. In, Ga and Zn count as bonded to O within 2.65, 2.35 and 2.5 Å, and to H within 2.45, 2.2 and 2.25, and H to O within 1.3.", "film's_making": "The film is modelled by 8 cubic, periodic and stoichiometric cells of 168 atoms, with no surface and no hydrogen of their own. A learned potential cooled each from a melt, at 10 K/ps from 1,900 to 700 K, at no pressure. r²SCAN relaxed the cells to zero pressure, though a cube keeps a shear stress of about 1 GPa, and aged them: it put a vacancy (neutral, and +2) or a proton at each O, or a hydride beside each metal atom, relaxed, undid that and relaxed again, and kept any form that was over 0.04 eV lower with no O–O or metal–metal bond. A wider search can still find lower ones. A sputtered or ALD film isn't made so, and its structure may differ.", "known_errors": "Against PySCF's r²SCAN with all electrons in 11 small molecules, the gradients at In, Ga and Zn were on average 10 to 12% too small with the usual potentials, and 2 to 4% with semicore ones, which free the next s and p shells. With either they were about 4% too small at O, and 3% too large at H. In four cells of amorphous InGaZnO₄, semicore potentials raised In's by 10%, Ga's by 9% and Zn's by 4%. No value here is corrected for that. In five defects' cells with the usual potentials, a cutoff of 600 eV or four k-points moved an element's in r²SCAN by under 1% on average. No larger cell was tried, and no second code has repeated a film.", "lab_check": "Against seven measured couplings of Zn, Ga and O in crystalline oxides and hydroxides, r²SCAN's median miss was 20%, which misses our bar of 15%, LAK's 20% and HSE06's 18%. r²SCAN's were 20 to 26% too small at three Ga, 43% at the one Zn, and up to 17% too large at three O. With semicore potentials, which we tried afterwards, its median miss was 18%. We found none at In or H, or in a film.", "series": "Quadrupole couplings: added H atoms in amorphous In–Ga–Zn oxide (In:Ga:Zn = 1:3:2)", "cell": {"name": "cell 1, site 87", "atoms_with_no_defect": "In12 Ga36 Zn24 O96", "side_Å": 12.82, "film's_density_g/cm³": 5.48}, "charge": "−1", "hydrogen_is": "H on metal", "atoms_within_4_Å_of_the_defect_or_described_below,_by_their_numbers_in_this_cell,_xyz_in_Å": "H 168: 0.00 0.00 0.00; In 3: -1.16 1.17 0.72; Zn 60: -0.38 -1.73 0.89; O 154: 0.85 0.44 -2.31; O 87: 1.53 -2.01 -0.45; O 97: -2.04 -0.69 1.49; O 167: 1.10 -1.19 2.21; In 9: 2.42 -0.46 -1.43; Ga 22: 1.38 0.62 2.48; O 148: 2.24 1.60 1.10; O 76: -0.36 2.95 -0.07; O 92: -0.24 1.51 2.60; O 118: -1.00 -2.87 -0.64; Zn 69: 0.34 2.28 -2.19; O 143: -1.90 -0.66 -2.52; O 126: -3.00 1.16 -0.40; Ga 29: -0.22 -0.53 -3.37; Ga 44: 1.42 3.15 0.39; Ga 39: -2.67 0.97 -2.20; Ga 42: -2.30 -2.37 -1.82; O 99: 1.95 3.00 -1.38; O 111: -1.47 2.15 -2.86; Ga 16: 0.63 -3.60 -1.30", "about_this_form": ["This form came from a search for H on metal, which usually isn't the lowest at this charge: in r²SCAN a hydroxyl beside a metal–metal bond is often lower."], "nuclei": [{"nucleus": "²H of atom 168", "is": "an H on metal", "neighbours_(and_how_many_O_each_metal_has)": "In at 1.80 Å (4 O), Zn at 1.98 Å (5 O); nearest O at 2.50 and 2.56 Å", "C_Q_MHz": {"r²SCAN": 0.045, "LAK": 0.046, "HSE06": 0.045}, "η": {"r²SCAN": 0.46, "LAK": 0.45, "HSE06": 0.48}}, {"nucleus": "¹⁷O of atom 97", "is": "the most changed O within 4 Å", "neighbours_(and_how_many_O_each_metal_has)": "Ga at 1.85 Å (4 O), Zn at 2.05 Å (5 O), In at 2.19 Å (4 O), In at 2.39 Å (6 O)", "from_the_defect_Å": 2.62, "in_the_perfect_film": "Ga at 1.87 Å (4 O), Zn at 2.00 Å (5 O), In at 2.12 Å (5 O)", "moved_from_there_Å": 0.36, "in_the_perfect_film_in_r²SCAN": {"C_Q_MHz": 4.33, "η": 0.59}, "C_Q_MHz": {"r²SCAN": -2.92, "LAK": -2.84, "HSE06": -2.92}, "η": {"r²SCAN": 0.34, "LAK": 0.34, "HSE06": 0.36}}, {"nucleus": "¹¹⁵In of atom 3", "is": "the nearest metal to an H on metal", "neighbours": "O at 2.11, 2.12, 2.15 and 2.19 Å; H at 1.80 Å; nearest metal Zn at 3.00 Å", "from_the_defect_Å": 1.8, "in_the_perfect_film": "O at 2.06, 2.10, 2.12, 2.16 and 2.32 Å; nearest metal Zn at 2.96 Å", "moved_from_there_Å": 0.62, "in_the_perfect_film_in_r²SCAN": {"C_Q_MHz": 403, "η": 0.2}, "C_Q_MHz": {"r²SCAN": -79, "LAK": -79, "HSE06": -83}, "η": {"r²SCAN": 0.8, "LAK": 0.8, "HSE06": 0.79}}], "other_atoms_within_4_Å": {"columns": "the atom (and its neighbours), its distance from the defect in Å, C_Q in MHz in the perfect film in r²SCAN, the same here in r²SCAN, LAK and HSE06, and η here in r²SCAN", "rows": ["Zn 60 (5 O and 1 H, was 5 O) 1.98 -19.2 -15.2 -15.3 -15.4 0.75", "O 154 (InGaZn) 2.50 4.47 5.56 5.16 5.75 0.60", "O 87 (In2GaZn) 2.57 3.16 3.82 3.63 3.98 0.80", "O 167 (Ga2Zn) 2.74 -5.26 -5.04 -4.79 -5.22 0.73", "In 9 (4 O, was 5 O) 2.85 265 276 272 289 0.44", "Ga 22 (4 O) 2.90 11.7 12.3 12.3 12.8 0.27", "O 148 (InGa2) 2.96 4.50 5.06 4.75 5.29 0.39", "O 76 (InGaZn2) 2.97 2.67 3.06 2.90 3.16 0.58", "O 92 (InGaZn) 3.02 5.11 5.29 4.93 5.50 0.09", "O 118 (Ga2Zn) 3.11 4.36 4.29 4.02 4.46 0.75", "Zn 69 (5 O) 3.18 -20.7 -22.2 -22.5 -22.9 0.89", "O 143 (Ga3) 3.22 5.32 5.41 5.02 5.63 0.12", "O 126 (In2Ga) 3.24 3.74 3.24 3.04 3.40 0.43", "Ga 29 (4 O) 3.42 11.5 12.9 13.0 13.6 0.51", "Ga 44 (4 O) 3.48 -11.0 -10.4 -10.5 -10.8 0.71", "Ga 39 (4 O) 3.59 8.7 9.5 9.4 9.9 0.86", "Ga 42 (4 O) 3.77 19.4 20.4 20.4 21.1 0.26", "O 99 (Ga2Zn) 3.84 -2.69 -2.71 -2.59 -2.85 0.51", "O 111 (InGaZn) 3.87 3.48 3.65 3.37 3.82 0.48", "Ga 16 (5 O, was 6 O) 3.88 19.6 19.9 20.1 20.3 0.41"]}, "run_times": ["r²SCAN ground state, with core levels and field gradients, in VASP, 2 runs (168 to 169 atoms): 521 to 764 s each on 16 vCPUs (AMD EPYC, Intel Xeon).", "LAK ground state, with core levels and field gradients, in VASP (169 atoms): 1,049 s on 16 vCPUs (AMD EPYC).", "HSE06 ground state, with core levels and field gradients, in VASP (169 atoms): 4,694 s on 16 vCPUs (AMD EPYC)."]}